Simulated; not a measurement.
{"formula": "W2Ru5Ir", "space_group": "Amm2", "property": "Bader charges", "method": {"name": "r²SCAN, with Bader's analysis of the density", "program": "our DFT code", "known_error": "In our tests on over 100 crystals, our DFT code's and VASP's mean charges of an element differed by 0.01 e in the median, and by about 0.3 e at most, in perchlorates, where our DFT code's match a calculation with all the electrons."}, "notes": ["Sites are numbered by element in the order of the structure's list, and are given only where an element's atoms differ by 0.05 e or more.", "A Bader charge is not an oxidation state: in a salt it's usually smaller, and in an alloy it also counts how the atoms share the space.", "Our own script averages the atoms' charges, and gives any maximum of the density on a bond between two like atoms of a non-metal or metalloid to those atoms.", "Electrons between the atoms, as in an electride, count as an atom's unless the density has a maximum there.", "The values leave out spin–orbit coupling."], "structure": {"cell": {"a": 4.344, "b": 5.477, "c": 9.481}, "sites": [["W", "2a", 0, 0, 0], ["W", "2b", 0.5, 0, 0.3314], ["Ru", "2a", 0, 0, 0.4983], ["Ru", "4d", 0, 0.2487, 0.2473], ["Ru", "4e", 0.5, 0.2481, 0.0828], ["Ir", "2b", 0.5, 0, 0.8313]], "relaxed_in": "r²SCAN", "starting_structure": "a calculated one from the Open Quantum Materials Database"}, "values": {"mean_charges_e": {"W": 0.98, "Ru": -0.24, "Ir": -0.78}, "charges_of_unlike_sites_e": {"Ru1": -0.3, "Ru2": -0.22, "Ru3": -0.23}, "mean_basin_volumes_Å3": {"W": 12.9, "Ru": 14.1, "Ir": 16.3}}, "ground_state": {"method": "r²SCAN", "program": "our DFT code", "energy_above_hull_meV_per_atom": 0, "magnetic_order": "none"}, "run_times": {"this_property": ["Our DFT code, r²SCAN single point with Bader charges (8 atoms, 864 k-points): 58 s on 4 vCPUs (AMD EPYC)."]}}